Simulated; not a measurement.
{"title": "On fluorinated α-Al₂O₃(0001), with 10.2 F per nm², one Al atom takes 1 Me₂amd in exchange for the surface's halide", "sort": "ligand exchange", "process": "A model of a step in thermal atomic layer etching. Materials and reagents are varied systematically, so this pair needn't be a known or workable etch.", "surface": "fluorinated α-Al₂O₃(0001), with 10.2 F per nm². The reacting atom is one of the top Al atoms, chosen for its bonds to F. As prepared it has 2 O and 2 F as neighbours, of which 1 F is terminal. But the starting surface here is a rebuilt form that a search found, 0.97 eV below the prepared one in r²SCAN+rVV10, in which the Al atom has moved 5.5 Å and has 3 F and 3 O as neighbours.", "notation": "Each energy is that of its equation's right side less the left, so it's negative where energy is released. What isn't in square brackets is a gas. Me₂amd is N,N'-dimethylacetamidinate.", "series": [{"series": "On fluorides and fluorinated surfaces, a metal atom takes 1 Me₂amd in exchange for the surface's halide", "what_changes": "the surface", "here": "fluorinated α-Al₂O₃(0001), with 10.2 F per nm²"}, {"series": "On surfaces of Al₂O₃ that end in a halide, a metal atom takes 1 Me₂amd in exchange for the surface's halide", "what_changes": "the face or the site", "here": "fluorinated α-Al₂O₃(0001), with 10.2 F per nm²"}, {"series": "On fluorinated α-Al₂O₃(0001), with 10.2 F per nm², one Al atom takes 1 of an anionic ligand in exchange for the surface's halide", "what_changes": "the ligand", "here": "Me₂amd"}, {"series": "On fluorinated α-Al₂O₃(0001), with 10.2 F per nm², one Al atom takes one Me₂amd after another", "what_changes": "their number", "here": 1}], "method": {"slab": "The slab was cut from the bulk crystal, with 4 Al–O₃–Al layers, of which the lowest is held. Some of the top layer's O were each exchanged for two F, at places that were sought with the learned potential PET-MAD and ranked in r²SCAN+rVV10. Its back has the same ending, which is held too. For this record DFT relaxed all but the 42 held atoms of the slab's 154 (Al₅₆O₇₀F₂₈), in a periodic cell of 12.58 by 12.58 Å at 120° (1.37 nm²) that is 30 Å high.", "dft": "Plane-wave PAW DFT in our DFT code, with a cutoff of 570 eV (around which the plane waves fade out), the Γ point alone, Gaussian smearing of 0.02 eV and a dipole correction. Each gas is one molecule in a box, at the same cutoff. Structures were converged on r²SCAN+rVV10's own forces, to 0.03 eV/Å unless a doubt says otherwise, by our optimiser, in which a learned potential only chooses the next point. Each energy is then a single point with a search for lower electronic states, magnetic ones included. The values in HSE06-D3(BJ), rev-vdW-DF2, RPBE and ωB97M-V are such single points on r²SCAN+rVV10's structures, and not those methods' own minima or saddles. RPBE has no dispersion term, so can put a state that dispersion binds, as it does a large adsorbed molecule, far too high.", "search": "Each changed surface was searched with the potential PET-MAD-S 1.6, learned from r²SCAN without spin, with D3(BJ) added, in 432 to 672 relaxations from random starts, short hot dynamics, ligands placed anew and hops of anions. Only forms in which every ligand is whole and bonded to the reacting atom, and no other metal atom has moved by over 1.6 Å, were counted. Those counts include a deeper search, from new starts and with more moves of anions, for the starting surface, the surface with 1 Me₂amd on its Al atom and 1 F fewer and the surface without its Al atom and 3 F. The prepared surface stays the start unless DFT puts another form over 0.1 eV lower. A further search began from a form of the state before that DFT had relaxed. The vacancy was also searched without the limit on moves, which found nothing over 0.1 eV below the given form. More starts were then made from these states' forms and their relatives' (with other ligands, or more or fewer, on this slab or a like one), and most were first relaxed and ranked with a second learned potential. Such a start led DFT to the given form of [the starting surface] and [the surface without its Al atom and 3 F]. This record's counts and times leave out that ranking, and the starts that weren't kept. Molecules' shapes and spins were searched with the learned potential OrbMol-v2. DFT relaxed the lowest one or few of each, and its own lowest is given. A lower form may exist."}, "known_errors": ["This sort missed our check against the temperatures at which chlorosilanes and TiCl₄ begin to etch fluoride powders, which tests only an order. Over 17 cases, the energy of an atom's whole removal from one flat face in r²SCAN+rVV10 put 28 of 38 like pairs (74%) in the measured order, where the mark was 75% and chance gives 50%. Those cases rest on seven slabs, and no other ligand or sort of surface was tested.", "A search with twice the effort and another seed led DFT to a form of one of the changed surfaces over 0.1 eV lower in 11 of 46 repeated cases (by up to 1.33 eV). Those repeats were made without any deeper search. On halides, slabs with 1.5 to 2.1 times the atoms changed 12 cases' energies by 0.076 eV on average (2.1% of their mean size), and by at most 0.22. VASP, on the same structures and where it found the same total moments, changed 26 cases' energies by 0.035 eV on average (1.3% of their mean size), and by at most 0.18. A finer k-mesh changed 24 cases' energies by 0.007 eV on average (0.2% of their mean size), and by at most 0.08.", "With two or more ligands on the atom, one search alone can miss a far lower form. ", "Molecules and crystals passed our check of the changes between like cases, against measured or tabulated enthalpies, which include the vibrations that these energies lack. r²SCAN+rVV10's mean errors, with their shares of the enthalpies' mean size, were 0.17 eV (5%) for 19 sublimations of halides, 0.10 eV (9%) for 13 gaseous dimers and adducts, 0.31 eV (33%) for 9 gas reactions that each exchange two to four F for Cl (half of it from InF₃ alone) and 0.33 eV (35%) for 4 reactions that form gaseous acetylacetonates. In the first two groups its values mostly lie above the enthalpies. On r²SCAN+rVV10's structures the four shares were 4, 8, 50 and 52% in HSE06-D3(BJ); 11, 10, 39 and 46% in rev-vdW-DF2; 43, 42, 41 and 53% in RPBE; 4, 5, 35 and 24% in ωB97M-V.", "Energies are electronic ones, extrapolated to no smearing, with no zero-point, thermal or entropy terms and no spin–orbit coupling. They hold for this slab and coverage, and the slab's size wasn't varied for this case.", "These are differences between minima. No barrier was calculated, nor any decomposition of the ligands, and each gas is the one written molecule, though some would condense or form larger ones."], "values": [{"quantity": "energy to take up the last ligand from its acid", "definition": "[the starting surface] + H(Me₂amd) → [the surface with 1 Me₂amd on its Al atom and 1 F fewer] + HF", "eV": {"r²SCAN+rVV10": -1.33, "HSE06-D3(BJ)": -1.48, "rev-vdW-DF2": -1.23, "RPBE": -0.55, "ωB97M-V": -1.4}, "agreement": "The 4 methods with dispersion agree on the sign, and span 0.25 eV, or 19% of r²SCAN+rVV10's value. RPBE, without dispersion, has the same sign as r²SCAN+rVV10."}, {"quantity": "energy for the atom to leave with its ligands", "definition": "[the surface with 1 Me₂amd on its Al atom and 1 F fewer] → [the surface without its Al atom and 3 F] + AlF₂(Me₂amd)", "eV": {"r²SCAN+rVV10": 5.37, "HSE06-D3(BJ)": 5.29, "rev-vdW-DF2": 4.76, "RPBE": 3.16, "ωB97M-V": 5.3}, "agreement": "The 4 methods with dispersion agree on the sign, and span 0.61 eV, or 11% of r²SCAN+rVV10's value. RPBE, without dispersion, has the same sign as r²SCAN+rVV10."}, {"quantity": "energy for the atom to leave as its plain halide", "definition": "[the starting surface] → [the surface without its Al atom and 3 F] + AlF₃", "eV": {"r²SCAN+rVV10": 4.46, "HSE06-D3(BJ)": 4.29, "rev-vdW-DF2": 3.89, "RPBE": 2.86, "ωB97M-V": 4.3}, "agreement": "The 4 methods with dispersion agree on the sign, and span 0.57 eV, or 13% of r²SCAN+rVV10's value. RPBE, without dispersion, has the same sign as r²SCAN+rVV10."}, {"quantity": "energy of the whole removal from this site", "definition": "[the starting surface] + H(Me₂amd) → [the surface without its Al atom and 3 F] + AlF₂(Me₂amd) + HF", "eV": {"r²SCAN+rVV10": 4.04, "HSE06-D3(BJ)": 3.81, "rev-vdW-DF2": 3.53, "RPBE": 2.61, "ωB97M-V": 3.91}, "agreement": "The 4 methods with dispersion agree on the sign, and span 0.51 eV, or 13% of r²SCAN+rVV10's value. RPBE, without dispersion, has the same sign as r²SCAN+rVV10."}], "states": {"about": "All of these are r²SCAN+rVV10's, unless a key names another method. An atom's number is its place in the cell, and a bonded neighbour is any atom within about 1.3 times the sum of the covalent radii. A slab's gap and edges are those of the whole thin slab at its k-points, surface states and underside included, so they aren't the material's own. Where a molecule has no bound empty level, its LUMO is a state of its box. The dipole is the whole cell's, and is positive where its positive end is on top. Numbers differ from state to state. Positions are those of the reacting atom, its ligands and their bonded neighbours, or of the atoms around a vacancy, with the vacuum along +z.", "each": [{"state": "the starting surface", "formula": "Al₅₆O₇₀F₂₈", "other_starts_relaxed_by_dft_lie_higher_by_eV": [0.2, 0.27, 0.4, 0.97], "bonded_neighbours_Å": {"Al144": "F136 1.73, F149 1.85, F150 1.91, O127 1.89, O125 1.92, O121 1.93"}, "bonds_that_tie_it_to_the_surface_Å": {"Al144": [1.73, 1.85, 1.89, 1.91, 1.92, 1.93]}, "bader_charges_e": {"Al144": 2.62}, "gap_eV": {"r²SCAN+rVV10": 5.84, "HSE06-D3(BJ)": 6.89}, "band_edges_from_the_vacuum_eV": {"r²SCAN+rVV10": {"highest_filled": -8.89, "lowest_empty": -3.05}, "HSE06-D3(BJ)": {"highest_filled": -9.8, "lowest_empty": -2.9}}, "dipole_e_Å": 0.89, "positions_Å": "O121 10.51 3.51 14.92; O125 9.64 1.13 14.73; O127 12.09 1.51 14.76; F136 9.49 2.67 16.96; Al144 10.77 1.96 16.04; F149 10.54 0.27 16.77; F150 12.40 2.51 16.88"}, {"state": "the surface with 1 Me₂amd on its Al atom and 1 F fewer", "formula": "Al₅₆C₄H₉N₂O₇₀F₂₇", "other_starts_relaxed_by_dft_lie_higher_by_eV": [0.28, 0.45, 0.57, 0.59, 1.85, 1.9, 1.9, 2.24], "bonded_neighbours_Å": {"Al144": "F136 1.78, F151 1.93, O127 1.87, O121 1.95, O125 2.02, N154 1.93"}, "bonds_that_tie_it_to_the_surface_Å": {"Al144": [1.78, 1.87, 1.93, 1.95, 2.02]}, "ligands'_bonds_to_metal_atoms_Å": ["Me₂amd: N154–Al144 1.93, N158–Al145 1.82"], "rise_from_its_starting_place_Å": 0.09, "bader_charges_e": {"Al144": 2.6, "N154": -1.47, "N158": -1.53, "sum over the ligands": -0.76}, "gap_eV": {"r²SCAN+rVV10": 4.74, "HSE06-D3(BJ)": 5.75}, "band_edges_from_the_vacuum_eV": {"r²SCAN+rVV10": {"highest_filled": -6.59, "lowest_empty": -1.85}, "HSE06-D3(BJ)": {"highest_filled": -7.21, "lowest_empty": -1.46}}, "dipole_e_Å": 1.98, "positions_Å": "O121 10.51 3.50 14.92; O125 9.66 1.14 14.71; O127 12.16 1.43 14.97; F136 9.29 2.58 16.85; Al144 10.81 2.00 16.13; Al145 13.80 1.27 15.69; F151 10.45 0.23 16.80; N154 11.90 2.75 17.53; C155 11.36 4.01 18.09; C156 12.96 2.24 18.15; C157 13.29 2.64 19.55; N158 13.76 1.38 17.51; C159 14.90 0.77 18.21; H160 10.93 4.61 17.29; H161 12.14 4.61 18.54; H162 10.56 3.83 18.81; H163 12.43 3.03 20.07; H164 13.68 1.78 20.10; H165 14.08 3.40 19.56; H166 14.57 0.04 18.95; H167 15.53 1.53 18.68; H168 15.50 0.23 17.49"}, {"state": "H(Me₂amd)", "formula": "C₄H₁₀N₂", "other_starts_relaxed_by_dft_lie_higher_by_eV": [0.05], "bonded_neighbours_Å": {"H1": "N2 1.00"}, "bader_charges_e": {"H1": 0.39, "N6": -1.24}}, {"state": "HF", "formula": "HF", "bonded_neighbours_Å": {"H1": "F2 0.92"}, "bader_charges_e": {"H1": 0.72, "F2": -0.72}}, {"state": "the surface without its Al atom and 3 F", "formula": "Al₅₅O₇₀F₂₅", "other_starts_relaxed_by_dft_lie_higher_by_eV": [0.55, 0.56, 0.66, 0.76, 0.76, 0.93], "bonded_neighbours_Å": {"O125": "Al143 1.69, Al119 1.81, Al106 1.92", "O127": "Al144 1.74, Al113 1.78, Al106 1.87", "O121": "Al141 1.74, Al117 1.78, Al106 1.86", "Al141": "F147 1.64, F134 1.88, O133 1.74, O121 1.74", "Al143": "O125 1.69, O120 1.70, O129 1.71", "F148": "Al144 1.64", "Al119": "O133 1.77, O125 1.81, O88 1.90, O101 1.94, O98 2.00, F136 1.81", "F136": "Al119 1.81, Al110 1.83"}, "gap_eV": {"r²SCAN+rVV10": 5.66, "HSE06-D3(BJ)": 6.65}, "dipole_e_Å": 0.97, "positions_Å": "Al119 8.04 1.61 13.92; O121 10.47 3.60 14.77; O125 9.54 1.13 14.81; O127 12.18 1.55 14.78; F136 6.96 0.37 14.67; Al141 8.96 3.99 15.53; Al143 9.84 -0.53 15.00; F148 13.44 2.67 17.14"}, {"state": "AlF₂(Me₂amd)", "formula": "AlC₄H₉N₂F₂", "bonded_neighbours_Å": {"Al1": "F3 1.65, F2 1.65, N4 1.90, N8 1.90, C6 2.30"}, "bader_charges_e": {"Al1": 2.57, "F2": -0.89, "F3": -0.89, "N4": -1.47, "N8": -1.47}, "homo_lumo_gap_eV": {"r²SCAN+rVV10": 4.55, "HSE06-D3(BJ)": 5.52}, "positions_Å": "Al1 9.97 9.47 9.95; F2 11.59 9.46 9.61; F3 9.60 9.44 11.56; N4 8.90 10.60 8.87; C5 8.53 11.95 8.50; C6 8.36 9.52 8.30; C7 7.32 9.58 7.24; N8 8.88 8.41 8.82; C9 8.49 7.08 8.42; H10 9.06 12.65 9.14; H11 8.80 12.18 7.46; H12 7.46 12.13 8.63; H13 6.41 10.04 7.65; H14 7.07 8.60 6.86; H15 7.66 10.21 6.42; H16 8.72 6.88 7.36; H17 9.04 6.36 9.01; H18 7.42 6.89 8.58"}, {"state": "AlF₃", "formula": "AlF₃", "bonded_neighbours_Å": {"Al1": "F4 1.63, F3 1.63, F2 1.63"}, "bader_charges_e": {"Al1": 2.6, "F4": -0.87}}]}, "run_times": ["r²SCAN+rVV10 relaxation in our DFT code, with the learned potential PET-MAD choosing the steps, 29 runs (150 to 168 atoms): 60 to 569 s each on 16 vCPUs (AMD EPYC, AMD EPYC 9755, Intel Xeon, Intel Xeon 6975P-C).", "r²SCAN+rVV10 single point in our DFT code, with a search for lower electronic states, 28 runs (150 to 168 atoms): 54 to 265 s each on 16 vCPUs (AMD EPYC, AMD EPYC 9755, Intel Xeon, Intel Xeon 6975P-C).", "search for low forms with the learned potential PET-MAD and D3(BJ), 9 runs (150 to 168 atoms): 987 to 7,473 s each on 16 vCPUs (AMD EPYC, Intel Xeon).", "search for low forms with the learned potential PET-MAD and D3(BJ), 2 runs (154 atoms): 2,964 to 3,187 s each on 32 vCPUs (AMD EPYC, Intel Xeon).", "rev-vdW-DF2 single point in our DFT code, with a search for lower electronic states, 4 runs (150 to 168 atoms): 71 to 110 s each on 16 vCPUs (AMD EPYC 9755, Intel Xeon).", "RPBE single point in our DFT code, with a search for lower electronic states, 4 runs (150 to 168 atoms): 51 to 79 s each on 16 vCPUs (AMD EPYC, AMD EPYC 9755).", "HSE06-D3(BJ) single point in our DFT code, with a search for lower electronic states, 4 runs (150 to 168 atoms): 13 to 21 s each on one H100.", "ωB97M-V single point in our DFT code, with a search for lower electronic states, 4 runs (150 to 168 atoms): 32 to 36 s each on one H100.", "search for a molecule's low forms with the learned potential OrbMol-v2, 4 runs (2 to 18 atoms): 16 to 80 s each on 8 vCPUs (AMD EPYC).", "r²SCAN+rVV10 relaxation of a molecule in our DFT code, with the learned potential OrbMol-v2 choosing the steps, 5 runs (2 to 18 atoms): 12 to 102 s each on 16 vCPUs (AMD EPYC, Intel Xeon).", "r²SCAN+rVV10 single point of a molecule in our DFT code, with a search for lower electronic states, 4 runs (2 to 16 atoms): 29 to 47 s each on 8 vCPUs (AMD EPYC).", "rev-vdW-DF2 single point of a molecule in our DFT code, with a search for lower electronic states, 3 runs (2 to 16 atoms): 18 to 47 s each on 8 vCPUs (AMD EPYC).", "RPBE single point of a molecule in our DFT code, with a search for lower electronic states, 3 runs (2 to 16 atoms): 9 to 29 s each on 8 vCPUs (AMD EPYC).", "HSE06-D3(BJ) single point of a molecule in our DFT code, with a search for lower electronic states, 2 runs (16 to 18 atoms): 27 to 95 s each on 16 vCPUs (AMD EPYC, Intel Xeon).", "ωB97M-V single point of a molecule in our DFT code, with a search for lower electronic states, 2 runs (16 to 18 atoms): 129 to 398 s each on 16 vCPUs (AMD EPYC, Intel Xeon).", "HSE06-D3(BJ) single point of a molecule in our DFT code, with a search for lower electronic states, 2 runs (2 to 4 atoms): 19 to 20 s each on 8 vCPUs (AMD EPYC).", "ωB97M-V single point of a molecule in our DFT code, with a search for lower electronic states, 2 runs (2 to 4 atoms): 63 to 66 s each on 8 vCPUs (AMD EPYC).", "r²SCAN+rVV10 single point of a molecule in our DFT code, with a search for lower electronic states (18 atoms): 91 s on 16 vCPUs (Intel Xeon).", "rev-vdW-DF2 single point of a molecule in our DFT code, with a search for lower electronic states (18 atoms): 38 s on 16 vCPUs (AMD EPYC).", "RPBE single point of a molecule in our DFT code, with a search for lower electronic states (18 atoms): 30 s on 16 vCPUs (Intel Xeon)."]}